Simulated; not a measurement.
{"formula": "Mn4RhS8", "space_group": "C2/m", "property": "band gap", "method": {"name": "HSE06, without phonons or spin–orbit coupling", "program": "dft", "known_error": "In our tests on 44 magnetic insulators of 3d metals, HSE06 missed the measured gap, mostly an edge of absorption, by 0.7 eV on average, and was usually too wide."}, "notes": ["Whether the gap is direct is judged in the zone of the magnetic cell, which is twice as large as the crystal's primitive cell and folds its bands.", "HSE06 can hold up moments and open a false gap in a compound that is really a metal, as many with one d electron or a mixed valence are.", "The remaining notes are on the crystal's structure and ground state.", "r²SCAN can give a metal moments that are too large, or that the real one lacks, and can choose the wrong order."], "caution": "The crystal's structure or ground state is in some doubt; see the notes after the results.", "values": {"band_gap_eV": 0.23, "gap_type": "indirect", "least_direct_gap_eV": 0.35}, "structure": {"cell": {"a": 11.089, "b": 6.833, "c": 7.898, "beta": 130.35}, "sites": [["Mn", "4g", 0, 0.2768, 0], ["Mn", "4i", 0.2747, 0, 0.5166], ["Rh", "2c", 0, 0, 0.5], ["S", "4i", 0.004, 0, 0.8081], ["S", "4i", 0.4604, 0, 0.1851], ["S", "8j", 0.2085, 0.2357, 0.666]], "relaxed_in": "r²SCAN", "starting_structure": "a calculated one from the Alexandria database"}, "ground_state": {"method": "r²SCAN", "program": "dft", "energy_above_hull_meV_per_atom": 44, "band_gap_eV": 0.0, "magnetic_order": "antiferromagnetic"}, "notes_on_the_results": {"notes": ["The remaining notes are on the crystal's structure and ground state.", "In its magnetic order, a distortion strains the crystal by up to 0.3% and shifts atoms by up to 0.03 Å, which is averaged out in the structure that is given.", "The ground state's bands, in r²SCAN, touch or overlap only slightly, and that functional can close a real gap."]}, "run_times": {"this_property": ["HSE06 single point with band energies, 3 runs (26 atoms, 32 k-points, spin-polarised): from 2.0 min (bands at 7 k-points) to 2.1 min (bands at 15 k-points) on 32 vCPUs (AMD EPYC), summing to 6.1 min.", "PBEsol+U single point, 6 runs (26 atoms, 8 k-points, spin-polarised): 12 to 24 s each on 4 vCPUs (AMD EPYC), summing to 1.9 min.", "PBEsol+U search for the lowest filling of the orbitals (26 atoms, 8 k-points, spin-polarised, light settings): 25 s on 4 vCPUs (AMD EPYC).", "HSE06 single point with band energies (26 atoms, 32 k-points, bands at 7 k-points, spin-polarised): 21 min on 32 vCPUs (AMD EPYC).", "Together these used 15 vCPU-hours."]}}